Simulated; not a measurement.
{"formula": "Tl2Hg3S4", "space_group": "C2/c", "property": "relaxed structure and ground state", "method": {"name": "r²SCAN-L", "program": "VASP 6.6.1", "in_general": "The crystal is relaxed with density functional theory in VASP, a plane-wave PAW code, using r²SCAN-L, a meta-GGA functional that takes the density's Laplacian in place of the orbitals' kinetic energy, with spin. DFT starts from a learned potential's guess (PET-MAD or PET-OMat) where that lies near the starting structure, and from the starting structure too where the guess goes far. A few collinear magnetic orders are tried wherever a moment survives, and the relaxation keeps the starting symmetry unless such an order lowers it. All this is at 0 K, for perfectly ordered crystals, without zero-point energy, spin–orbit coupling, a Hubbard U or long-range dispersion forces. VASP gives the energies, forces and stresses, and our own optimiser moves the atoms and the cell, with the stress corrected for the finite cutoff. With moments it converges badly in VASP at these settings. In our tests on 16 small magnets a tenth of its runs failed, and only four crystals had a result after four or more hours on 16 CPUs. Four elements that it doesn't take here converged in it to energies that seem too low by over 0.1 eV per atom, and a compound could do the same.", "caveats": ["Spin–orbit coupling, which is left out, may narrow this gap. In our tests on 202 insulators with thallium, pooled over methods from PBE and r²SCAN to hybrids and G₀W₀, it took 0.15 eV off the gap in the median, and up to 1.0.", "In our tests this functional took one or more elements, which it isn't run on, to energies that seem too low by over 0.1 eV per atom. A compound could do the same."]}, "structure": {"cell": {"a": 11.852, "b": 6.776, "c": 13.427, "beta": 113.55}, "sites": [["Tl", "8f", 0.1828, 0.0713, 0.0568], ["Hg", "4e", 0, 0.1153, 0.25], ["Hg", "8f", 0.0588, 0.3959, 0.6532], ["S", "8f", 0.0801, 0.3394, 0.4228], ["S", "8f", 0.1767, 0.1229, 0.7517]], "relaxed_in": "r²SCAN-L", "starting_structure": "a measured one from the Crystallography Open Database", "before_relaxation": {"space_group": "C2/c", "cell": {"a": 11.493, "b": 6.695, "c": 12.937, "beta": 114.98}, "sites": [["Tl", "8f", 0.174, 0.0785, 0.0494], ["Hg", "4e", 0, 0.1252, 0.25], ["Hg", "8f", 0.0616, 0.3869, 0.6522], ["S", "8f", 0.0871, 0.3527, 0.4256], ["S", "8f", 0.1787, 0.1093, 0.7566]]}}, "values": {"volume_Å3_per_atom": 27.46, "density_g_per_cm3": 7.65, "formation_energy_eV_per_atom": -0.299, "band_gap_eV": 1.71, "least_direct_gap_eV": 1.95, "magnetic_order": "none"}, "measured": ["Measured at an unlisted temperature: a = 11.493 Å, b = 6.695 Å, c = 12.937 Å and β = 114.98° (Johnsen et al., Chemistry of Materials, 2011; COD 4000817). The relaxed volume is 9.6% larger. In the measured cell, the relaxed fractional coordinates put every atom within 0.12 Å of its measured place."], "notes_on_the_results": {"notes": ["Relaxed Tl₂Hg₃S₄: space group C2/c, 18 atoms in the primitive cell, 27.46 Å³ per atom, 7.65 g/cm³", "Neighbours: Tl has 4 S at 2.96 to 3.27 Å and 1 Tl at 3.56 Å [TlS₄, all to one side, with angles of 75 to 162°; 1 more S at 3.71 Å]. Hg1 has 4 S (2 at 2.61 and 2 at 2.64 Å) [HgS₄ tetrahedron, angles 105 to 112°]. Hg2 has 4 S (2 at 2.37 to 2.38 and 2 at 3.23 to 3.26 Å, the nearest two 169° apart) [HgS₄, with angles of 84 to 169°]. S1 has 3 Hg (1 at 2.37, 1 at 2.61 and 1 at 3.23 Å, the nearest two 97° apart) and 2 Tl at 3.13 and 3.27 Å. S2 has 3 Hg (1 at 2.38, 1 at 2.64 and 1 at 3.26 Å, the nearest two 101° apart) and 2 Tl at 2.96 and 3.20 Å. The shortest Hg–Hg distance is 3.41 Å and Tl–Hg 3.81 Å.", "Formation energy: −0.299 eV per atom, from hcp Tl (space group P6_3/mmc), fcc Hg (space group Fm-3m, not its usual form) and orthorhombic S₈ (space group Fddd).", "Magnetism: no moments survive from a start with parallel spins.", "Band gap (r²SCAN-L): 1.71 eV, indirect, from the zone-boundary point k = (0.5, 0.5, 0) to Γ. The least direct gap is 1.95 eV, at Γ. Spin–orbit coupling, which is left out, may narrow this gap. In our tests on 202 insulators with thallium, pooled over methods from PBE and r²SCAN to hybrids and G₀W₀, it took 0.15 eV off the gap in the median, and up to 1.0. Here k is in the reciprocal axes of the conventional cell."]}, "run_times": {"this_calculation": ["VASP, r²SCAN-L single point (18 atoms, 15 k-points, spin-polarised, light settings): 6.0 min on 16 vCPUs (Intel Xeon).", "The learned potential PET-OMat, finite-difference Hessian to precondition DFT's relaxation, 2 runs (18 atoms): 10 to 11 s each on 4 vCPUs (AMD EPYC).", "VASP, r²SCAN-L relaxation (18 atoms, 15 k-points, 4 steps): 15 min on 16 vCPUs (Intel Xeon).", "VASP, r²SCAN-L relaxation (18 atoms, 50 k-points, 3 steps): 14 min on 32 vCPUs (AMD EPYC).", "VASP, r²SCAN-L single point with band energies (18 atoms, 24 k-points, bands at 73 k-points): 16 min on 16 vCPUs (AMD EPYC).", "Together these used 17 vCPU-hours."]}}